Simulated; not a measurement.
{"material": "amorphous Lu₂O₃ on InSb", "family": "amorphous insulators on silicon, germanium and other cubic channels", "design": {"channel": "InSb", "host": "Lu", "guest": null, "share": 0.4, "nitrogen": 0}, "what": "band alignment of amorphous Lu₂O₃ and InSb(001), as the mean of 10 stacks", "method": "A stack is periodic, with two abrupt interfaces on InSb(001), and has no native oxide, interlayer, hydrogen or fixed charge. Both of the channel's faces end in In. The insulator has just enough extra anions to take the electrons of the faces' cut bonds. The insulator was melted and quenched between the faces by the learned potential PET-MAD, with every mass set to 25 u, under restraints that keep the channel whole, its back bonds free of anions, the anions apart and the film unpolarised. Then r²SCAN relaxed it for up to about eight steps at one k-point, with the channel's inner planes held, and lined up the two sides by the potentials at their atoms. The insulator's edges are medians over 6 cells of the glass alone, which PET-MAD quenched and r²SCAN relaxed. They are from PBE0 with 1/ε∞ of exact exchange, in one snapshot of PET-MAD's zero-point and 300 K vibrations. The channel's edges are HSE06's at r²SCAN's lattice, with the valence edge raised as spin–orbit coupling raises r²SCAN's. The code is our DFT code, but for the channel's lattice and spin–orbit shift and the glass's ε∞, which are VASP's. The optical permittivity is from r²SCAN in VASP.", "check_against_measurements": {"summary": "This method failed its check, against internal photoemission from one group on 12 channels and photoemission from seven groups on silicon. Between channels, a change in the insulator's conduction edge over the channel's valence edge was 0.68 eV off (root mean square), where 0.5 was allowed and predicting no change gives 0.70. A change of insulator was 0.69 eV off for electrons, against 0.64, and 0.87 for holes, against 0.92. Without silica, both were about twice as far off as predicting no change. Against internal photoemission, the conduction edges of insulators other than silica lay 0.5 eV too low on silicon, on average, and 0.5 eV too high on germanium. Barriers for holes were 0.7 eV too high on average, and Al₂O₃'s and HfO₂'s on silicon 0.9 to 2.3 eV too high. Nine of the alloy channels weren't compared, SiGe among them. The channel's gap, which the barrier for electrons subtracts, is unchecked, as are the density, the permittivity and the bonds.", "properties": {}}, "caveats": ["The potential feels no long-range field, and it sets where the ions near the interface end up, and so the interface's dipole. Melting eight pairs again in r²SCAN moved their mean barriers by up to 0.7 eV, and the standard errors leave that out.", "A stack has a gap if r²SCAN gives it over 0.3 eV at its one k-point. The others are averaged in, and the mean is unsound if they are the majority.", "By our own rule, a cell is partly crystallised if its cations' strongest Bragg peak is over half a perfect crystal's. Glassy ones have 0.15 to 0.4 of it, and some lie between.", "The hybrid's gaps of these glasses can miss those of real films by about 2 eV either way. Silica's is 9.9 eV against a measured 8.9 (Afanas'ev and Stesmans, 2000)."], "caution": "Some of these results are doubtful; see the notes after them.", "percent_of_stacks_with_a_gap": 100.0, "channel_gap_ev": 0.017, "values": {"electron_barrier_ev": 2.969, "hole_barrier_ev": 2.509, "insulator_gap_ev": 5.494, "density_g_cm3": 9.266, "optical_permittivity": 3.665}, "standard_errors_of_sampling": {"electron_barrier_ev": 0.105, "hole_barrier_ev": 0.077, "insulator_gap_ev": 0.098, "density_g_cm3": 0.089, "optical_permittivity": 0.029}, "standard_deviation_between_stacks_ev": 0.21, "with_the_glass_edges_from": {"r2scan": {"electron_barrier_ev": 2.35, "hole_barrier_ev": 1.271}, "hse06": {"electron_barrier_ev": 2.641, "hole_barrier_ev": 2.145}, "dielectric_dependent_pbe0_at_rest": {"electron_barrier_ev": 3.052, "hole_barrier_ev": 2.676}}, "partly_crystallised_but_counted_with_the_rest": {"stacks": "0 of 10", "cells_of_the_glass": "2 of 6"}, "definitions": "The barrier for holes is the channel's valence edge less the insulator's, and that for electrons is the insulator's conduction edge less the channel's. By our own rule, the glass's valence edge passes over one filled level for every 20 anions, which in oxides usually puts it 0.2 to 0.7 eV under the highest, and with nitrogen can put it further. Its conduction edge passes over up to as many empty levels that are spread over fewer than ten atoms.", "notes_on_the_results": {"caveats": ["The channel has next to no gap in this calculation, and any that the real one has would lower the barrier for electrons."]}, "run_times": ["r²SCAN and HSE06 on the channel's crystal in our DFT code (8 atoms): 59 s on 16 vCPUs (AMD EPYC).", "melt, quench and vibrations of the glass with PET-MAD, 6 runs (100 atoms): 776 to 1,995 s each on 4 vCPUs (AMD EPYC, Intel Xeon).", "r²SCAN relaxation of the glass in our DFT code, 6 runs (100 atoms): 135 to 831 s each on 16 vCPUs (AMD EPYC).", "levels of the glass in our DFT code, once with HSE06 and twice with dielectric-dependent PBE0, 6 runs (100 atoms): 531 to 915 s each on 16 vCPUs (AMD EPYC, Intel Xeon).", "melt and quench of the insulator on the channel with PET-MAD, 10 runs (275 atoms): 845 to 1,840 s each on 16 vCPUs (AMD EPYC, Intel Xeon).", "r²SCAN relaxation of the stack in our DFT code, 10 runs (275 atoms): 967 to 2,506 s each on 16 vCPUs (AMD EPYC, Intel Xeon)."]}